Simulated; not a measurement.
{"formula": "CaHAsO4·H2O", "space_group": "Pbcn", "property": "doping limits", "method": {"name": "r²SCAN+rVV10 supercells of the charged native defects, at one k-point, corrected for their size, and set against HSE06's band edges", "program": "VASP 6.6.1, with our DFT code for the band edges and the permittivity, and pydefect 0.10.1 for the correction", "known_error": "Where two crystals' limits differed by 0.75 eV or more, the one with the lower value had reached the higher measured carrier density in 26 of 26 p-type pairs, mostly against three oxides, and 36 of 47 n-type ones, and in wide gaps the limits can be too hopeful by 0.7 eV or more."}, "notes": ["A limit is the Fermi level at which the first of these native defects costs nothing, and says nothing of whether a dopant dissolves or is shallow.", "The remaining notes are on the crystal's structure and ground state.", "The gap in r²SCAN+rVV10 is typically 20 to 30% too narrow, by our tests."], "caution": "Some of these results are doubtful; see the notes after them.", "structure": {"cell": {"a": 6.877, "b": 7.885, "c": 15.766}, "sites": [["Ca", "8d", 0.1238, 0.1844, 0.0459], ["H", "8d", 0.0841, 0.1254, 0.6498], ["H", "8d", 0.172, 0.0126, 0.2137], ["H", "8d", 0.1857, 0.236, 0.3118], ["As", "8d", 0.1258, 0.4393, 0.8875], ["O", "8d", 0.0438, 0.303, 0.577], ["O", "8d", 0.0448, 0.3677, 0.364], ["O", "8d", 0.1074, 0.0051, 0.6595], ["O", "8d", 0.2037, 0.0626, 0.465], ["O", "8d", 0.2181, 0.3533, 0.7943]], "relaxed_in": "r²SCAN+rVV10", "starting_structure": "a measured one from the Crystallography Open Database"}, "values": {"host_band_gap_eV": 6.28, "p_type_limit_above_valence_band_eV": 2.18, "n_type_limit_below_conduction_band_eV": null, "growth_for_these_limits": "the best for each doping", "are_only_lower_bounds": true}, "ground_state": {"method": "r²SCAN+rVV10", "program": "our DFT code", "energy_above_hull_meV_per_atom": 5, "magnetic_order": "none"}, "notes_on_the_results": {"notes": ["The limits are from vacancies of Ca, H, As and O; the vacancy of a whole HAsO₄ ion; interstitial Ca, H, As and O; the antisites O on Ca, O on H, O on As, Ca on O, H on O, As on O, As on Ca, As on H, Ca on As, H on Ca and H on As. Of the sites of O, only three were calculated. Net charges are in brackets, with any spin. With its electrons paired, each is taken at its usual charges, or, if it has none, at growing charges of both signs, up to one that is too great for it, and beyond 4 only as far as its ions' full charges lead. Unpaired electrons are tried where one of those states has a level for them. A listed state needn't be the defect's stable one anywhere in the gap, and at a high charge may include carriers that the host traps beside it. No molecular ion was calculated as an interstitial. The supercell has 160 atoms, and its images lie 10.5 Å apart. There, at one mean-value k-point, away from Γ, VASP relaxed 158 defect structures with PBEsol, and then, with r²SCAN+rVV10, each defect's best at each charge that it held. A relaxation stops, often at its first step in the second functional, once it is predicted to gain under 4 meV more in the first or 8 meV in the second, and that gain is counted. One that runs out of steps may have up to 50 meV left. The size correction (after Kumagai and Oba) uses a static permittivity of 6.5 to 8.1 by axis.", "Aligned by the mean electrostatic potential, HSE06's valence-band top lies 0.81 eV below r²SCAN+rVV10's, and its conduction-band bottom 0.51 eV above r²SCAN+rVV10's, whose gap is 4.95 eV with the supercell's settings. The chemical potentials are bounded by the crystal's competing phases, calculated in our DFT code with r²SCAN+rVV10 at 0 K, and by H₂ and O₂ at 1000 K and 1 bar, with free energies from CODATA and the NIST-JANAF tables. Any lower form of its own formula is ignored. These energies put the crystal 5 meV per atom above its competing phases of other formulas, which is within the functional's error, so it is taken as level with them, which narrows the chemical potentials' range or fixes them.", "p-type limit: 2.18 eV, counted from the valence-band top into the gap. With the Fermi level there, interstitial H (+) costs nothing. This is with chemical potentials, counted from the elements at 0 K, of −6.60 eV for Ca, −1.05 eV for H, −2.40 eV for As and −1.10 eV for O, in equilibrium with O₂ gas at 1000 K and 1 bar, solid H₂O from the Materials Project, solid CaAs₂O₆ from the Materials Project and solid Ca₅(AsO₄)₃(OH) from the Materials Project.", "In that growth, with the Fermi level at the valence-band top, the formation energies, in the order in which the donors would pin it, are −2.18 eV for interstitial H (+), −4.12 eV for interstitial Ca (2+), −4.00 eV for the O vacancy (2+), −2.95 eV for As on H (2+), −5.84 eV for As on H (4+), −4.21 eV for interstitial As (3+), −3.73 eV for As on H (3+, spin 1/2), −4.77 eV for As on O (4+, spin 1/2), −1.68 eV for As on Ca (2+, spin 1/2), −2.47 eV for As on O (3+), −1.01 eV for interstitial As (2+, spin 1/2), −0.44 eV for As on Ca (+), −0.36 eV for H on O (+), −0.12 eV for O on H (2+, spin 1/2), −0.01 eV for O on H (3+), 0.24 eV for the O vacancy (+, spin 1/2), 0.76 eV for As on O (2+, spin 1/2), 0.74 eV for As on H (+, spin 1/2), 2.36 eV for O on Ca (3+, spin 1/2), 2.79 eV for O on Ca (2+, spin 1), 1.66 eV for O on H (+), 3.09 eV for As on O (+) and 7.66 eV for O on As (+). Where a defect costs more at a greater charge, by these energies it never takes that charge with the Fermi level in the gap. For the HAsO₄ vacancy (2+), interstitial As (5+), a lower form of interstitial As (3+), a lower form of O on H (+), a lower form of O on H (3+), Ca on O (2+), Ca on O (4+), a lower form of As on O (+), a lower form of As on O (3+), As on O (5+), As on O (7+) and As on Ca (3+) there is only a rough estimate from PBEsol, by which each would pin the Fermi level later. Interstitial H (+) has 1 O at 1.01 Å.", "n-type limit: not settled, since a calculation gave no energy for H on As (4−), which might pin first. The structures that did settle put it at 1.83 eV or more, counted from the conduction-band bottom into the gap. With the Fermi level at that value, the H vacancy (−) costs nothing. This is with chemical potentials, counted from the elements at 0 K, of −5.92 eV for Ca, −0.71 eV for H, −0.69 eV for As and −1.78 eV for O, in equilibrium with H₂ gas at 1000 K and 1 bar, solid H₂O from the Materials Project, solid CaAs₂O₆ from the Materials Project and solid Ca₅(AsO₄)₃(OH) from the Materials Project.", "In that growth, with the Fermi level at the conduction-band bottom, the formation energies, in the order in which the acceptors would pin it, are −1.83 eV for the H vacancy (−), −2.95 eV for the Ca vacancy (2−), −2.29 eV for interstitial O (2−), −1.12 eV for H on Ca (−), 0.05 eV for interstitial H (−), 0.73 eV for O on Ca (2−), 1.87 eV for O on As (3−), 0.67 eV for interstitial O (−, spin 1/2), 1.51 eV for the Ca vacancy (−, spin 1/2), 1.59 eV for O on H (−), 3.58 eV for O on As (2−, spin 1/2), 1.86 eV for As on O (−) and 6.99 eV for O on As (−). For the As vacancy (5−), O on Ca (4−), O on Ca (−), a lower form of O on H (−), O on H (3−), a lower form of O on As (−), a lower form of O on As (3−), O on As (5−), O on As (7−), Ca on O (2−), Ca on O (4−), Ca on As (3−) and As on O (3−) there is only a rough estimate from PBEsol, by which each would pin the Fermi level later. Around the H vacancy (−), its nearest O (at first 1.00 Å away) moves about 0.25 Å outwards.", "HSE06 often falls short in a gap this wide. DD-RSH-CAM, a hybrid whose exact exchange follows the crystal's screening in r²SCAN, puts the band edges 9.0 eV apart, by our DFT code and without spin–orbit coupling. In oxides that is often 0.5 eV or more too wide. With its edges in place of HSE06's, the same defects would give a p-type limit of 4.06 eV. That can't be trusted across so large a difference, but the limits from HSE06 are probably too hopeful.", "O on Ca (4+), O on As (3+) and O on As (2+) are left out, since each doesn't hold that charge here, and takes electrons from the valence band or from distant atoms. Whether a defect holds a charge was tested only in PBEsol or r²SCAN, so a state that is left out might be held with the Fermi level between r²SCAN's band edge and HSE06's. One of the runs for each of O on Ca (2+, spin 1), O on Ca (4−) and O on As (5−) gave no usable energy, so a cheaper form may have been missed.", "A separate study of interstitial H found a state at a charge of +1 that isn't counted here. In the same growth it would put the p-type limit at 2.45 eV, so the one that is given may be too hopeful."]}, "run_times": {"this_property": ["Our DFT code, r²SCAN single point, 2 runs (80 atoms): 17 s (12 k-points) and 28 s (48 k-points) on 16 vCPUs (AMD EPYC).", "Our DFT code, r²SCAN single point with band energies, 3 runs (80 atoms): from 13 s (30 k-points, bands at 4 k-points) to 34 s (12 k-points, bands at 22 k-points) on 16 vCPUs (AMD EPYC), summing to 66 s.", "Our DFT code, HSE06 single point with band energies (80 atoms, 8 k-points, bands at 1 k-point): 3.0 min on 32 vCPUs (AMD EPYC).", "Our DFT code, r²SCAN DFPT Γ-point phonons, permittivity and Born charges with their ground state (80 atoms, 12 k-points, further k-points of its own for the field's response): 3.4 min on 16 vCPUs (AMD EPYC).", "pydefect, finite-size charge corrections, 199 runs: 2 to 4 s each on 4 vCPUs, summing to 8.3 min.", "Our DFT code, r²SCAN DFPT permittivity and Born charges with their ground state (80 atoms, 12 k-points, further k-points of its own for the field's response): 27 s on 16 vCPUs (AMD EPYC).", "Our DFT code, RPA@r²SCAN dielectric matrix at one q-point with its ground state (80 atoms, 2 k-points, 3,566 empty bands, 100 eV screening cutoff): 5.1 min on 16 vCPUs (AMD EPYC).", "Our DFT code, DD-RSH-CAM single point (80 atoms, 8 k-points): 8.7 min on 32 vCPUs (Intel Xeon).", "Our DFT code, DD-RSH-CAM's screened stand-in single point with band energies (80 atoms, 8 k-points, bands at 1 k-point): 4.9 min on 32 vCPUs (Intel Xeon).", "Its runs, timed or not, include those on the perfect crystal, and any on an element, but not those behind its hull of competing phases."]}}